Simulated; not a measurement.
{"formula": "Y2TaIr4Ga3", "space_group": "P-4m2", "property": "Bader charges", "method": {"name": "r²SCAN, with Bader's analysis of the density", "program": "our DFT code", "known_error": "In our tests on over 100 crystals, our DFT code's and VASP's mean charges of an element differed by 0.01 e in the median, and by about 0.3 e at most, in perchlorates, where our DFT code's match a calculation with all the electrons."}, "notes": ["Sites are numbered by element in the order of the structure's list, and are given only where an element's atoms differ by 0.05 e or more.", "A Bader charge is not an oxidation state: in a salt it's usually smaller, and in an alloy it also counts how the atoms share the space.", "Our own script averages the atoms' charges, and gives any maximum of the density on a bond between two like atoms of a non-metal or metalloid to those atoms.", "Electrons between the atoms, as in an electride, count as an atom's unless the density has a maximum there.", "The values leave out spin–orbit coupling."], "values": {"mean_charges_e": {"Y": 1.84, "Ta": 1.38, "Ir": -1.51, "Ga": 0.33}, "charges_of_unlike_sites_e": {"Ir1": -1.13, "Ir2": -1.13, "Ir3": -1.89, "Ga1": 0.42, "Ga2": 0.28}, "mean_basin_volumes_Å3": {"Y": 15.3, "Ta": 15.4, "Ir": 24.4, "Ga": 13.6}}, "structure": {"cell": {"a": 4.163, "c": 10.635}, "sites": [["Y", "2g", 0, 0.5, 0.2782], ["Ta", "1a", 0, 0, 0], ["Ir", "1c", 0.5, 0.5, 0.5], ["Ir", "1d", 0, 0, 0.5], ["Ir", "2g", 0, 0.5, 0.86], ["Ga", "1b", 0.5, 0.5, 0], ["Ga", "2g", 0, 0.5, 0.6262]], "relaxed_in": "r²SCAN", "starting_structure": "a calculated one from the Alexandria database"}, "ground_state": {"method": "r²SCAN", "program": "our DFT code", "energy_above_hull_meV_per_atom": 60, "magnetic_order": "none"}, "run_times": {"this_property": ["Our DFT code, r²SCAN single point with Bader charges (10 atoms, 486 k-points): 28 s on 4 vCPUs (AMD EPYC)."]}}